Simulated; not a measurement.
{"formula": "SeF", "space_group": "P1", "property": "refractive index and optical absorption", "method": {"name": "r²SCAN+rVV10 by independent particles, moved to HSE06's gap, without excitons, local fields, phonons or spin–orbit coupling", "program": "dft", "known_error": "In our tests on 54 crystals with direct gaps over 1.2 eV, it missed the refractive index measured below the gap by 3% on average, while Abbe numbers were about a quarter too high, and absorption near the edge was often only half the measured."}, "notes": ["Local fields would lower the index and the absorption most for light polarised perpendicular to its chains.", "The onsets share the error of HSE06's gap. In our tests on 150 semiconductors to which it gave 1 to 4 eV, HSE06 missed the measured gap by 0.3 eV on average, and was up to about 1 eV too narrow in ionic ones.", "Coordinates of k are in the reciprocal axes of the conventional cell.", "The remaining notes are on the crystal's structure and ground state.", "The gap of a halide in r²SCAN+rVV10 is typically 25 to 35% too narrow, by our tests."], "caution": "Some of these results are doubtful; see the notes after them.", "structure": {"cell": {"a": 4.874, "b": 4.861, "c": 7.541, "alpha": 100.57, "beta": 103.21, "gamma": 105.19}, "sites": [["Se", "1a", 0, 0, 0], ["Se", "1a", 0.0069, 0.6572, 0.6195], ["Se", "1a", 0.3664, 0.8581, 0.189], ["Se", "1a", 0.5623, 0.6185, -0.0212], ["F", "1a", 0.131, 0.9684, 0.5235], ["F", "1a", 0.6583, 0.6945, 0.5509], ["F", "1a", 0.8182, 0.3326, 0.6877], ["F", "1a", 0.9585, 0.4286, 0.4031]], "relaxed_in": "r²SCAN+rVV10", "starting_structure": "a calculated one from the Alexandria database"}, "values": {"refractive_index_at_long_wavelengths": 2.21, "electronic_permittivity": 4.87, "refractive_index_at_589_nm": 2.63, "refractive_index_at_589_nm_by_polarisation": {"at 21° from c": 2.15, "at 29° from b": 2.2, "at 5° from a": 3.36}, "birefringence_at_long_wavelengths": 0.51, "birefringence_at_589_nm": 1.209, "abbe_number": null, "onset_of_direct_absorption_at_1_per_μm_eV": 2.14, "onset_above_band_gap_eV": 0.34, "onset_of_direct_absorption_at_10_per_μm_eV": 3.12, "direct_absorption_at_589_nm_per_μm": 0, "efficiency_of_an_ideal_solar_cell_0.5_μm_thick_by_direct_absorption_percent": 16.0}, "ground_state": {"method": "r²SCAN+rVV10", "program": "dft", "energy_above_hull_meV_per_atom": 40, "magnetic_order": "none"}, "notes_on_the_results": {"notes": ["Every transition is moved up by 0.64 eV, which makes the least direct gap 2.14 eV, as in HSE06. The band gap in HSE06 is 1.80 eV, and without phonons nothing is absorbed between the two.", "The transition across r²SCAN+rVV10's least direct gap, at the zone-boundary point k = (0.5, 0, −0.5), is weak: its Kane energy 2|p|²/m is 0.66 eV, as a mean over polarisations. The first transition at that point whose mean Kane energy is 1 eV or more lies 2.24 eV higher.", "Some polarisation reaches 1 per μm at 2.14 eV, and at 2.74 eV all of them do, a spread of 0.60 eV. The first polarisation lies at 5° from a and the last nearly perpendicular to the ab plane, 88° apart.", "Up to 9 eV, the mean ε₂, smoothed by 0.1 eV, has 6 peaks, of which the lowest in energy and the most prominent are 1.8 at 2.4 eV, 3.9 at 3.8 eV, 4.7 at 4.5 eV and 4.3 at 5.9 eV.", "The mean index doesn't rise from 656 nm to 486, where it is 2.42 and 2.40, so it has no Abbe number.", "Sunlight (AM1.5G) offers 19.6 mA/cm² above the band gap of 1.80 eV, of which a film 500 nm thick on a mirror, with no reflection at its front, absorbs 11.7 by direct transitions. With only the radiative loss of a perfect absorber with that gap, a film's efficiency would be 16.0%. With so indirect a gap a real film also absorbs with a phonon's help, as silicon does, and could be far more efficient.", "Spin–orbit coupling, which is left out, narrows the band gap by 0.09 eV, and may move the onsets by as much. The absorption at 589 nm could then be much stronger.", "The remaining notes are on the crystal's structure and ground state.", "Another structure of this formula, one from Alexandria in space group P1 too but with its atoms arranged differently, lies 7 meV per atom below the crystal."]}, "run_times": {"this_property": ["HSE06 single point with band energies (8 atoms, 120 k-points, bands at 3 k-points): 31 s on 16 vCPUs (AMD EPYC).", "r²SCAN+rVV10 single point with independent-particle optics (8 atoms, 120 k-points, 78 bands, k·p interpolation between the k-points): 56 s on 4 vCPUs (AMD EPYC).", "r²SCAN+rVV10 single point with independent-particle optics (8 atoms, 120 k-points, 1 k-point for the optics, 12 empty bands): 39 s on 4 vCPUs (AMD EPYC).", "Together these used 15 vCPU-minutes."]}}